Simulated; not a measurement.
{"formula": "K2U2HfSe6", "space_group": "C2/m", "property": "Bader charges", "method": {"name": "r²SCAN+rVV10, with Bader's analysis of the density", "program": "our DFT code", "known_error": "In our tests on over 100 crystals, our DFT code's and VASP's mean charges of an element differed by 0.01 e in the median, and by about 0.3 e at most, in perchlorates, where our DFT code's match a calculation with all the electrons."}, "notes": ["A Bader charge is not an oxidation state: in a salt it's usually smaller, and in an alloy it also counts how the atoms share the space.", "Our own script averages the atoms' charges, and gives any maximum of the density on a bond between two like atoms of a non-metal or metalloid to those atoms.", "Electrons between the atoms, as in an electride, count as an atom's unless the density has a maximum there.", "The values leave out spin–orbit coupling.", "The remaining notes are on the crystal's structure and ground state.", "A partly filled 5f shell has several states in r²SCAN, and a calculation can end in one that is up to 0.1 eV per atom above the lowest, with another gap and another ranking of the magnetic orders.", "The ground state's moments on uranium are the spins alone, without the orbital moments that spin–orbit coupling brings. The real moments on uranium, and their order, may be quite different, or they may vanish.", "r²SCAN puts the filled 5f levels of uranium too high and the empty ones too low, which can close a gap, and then makes its magnetic order unreliable.", "r²SCAN+rVV10 can give a metal moments that are too large, or that the real one lacks, and can choose the wrong order."], "caution": "The crystal's structure or ground state is in some doubt; see the notes after the results.", "values": {"mean_charges_e": {"K": 0.81, "U": 1.84, "Hf": 2.07, "Se": -1.23}, "mean_basin_volumes_Å3": {"K": 22.1, "U": 22.3, "Hf": 13.8, "Se": 37.9}}, "structure": {"cell": {"a": 7.168, "b": 12.247, "c": 8.071, "beta": 107.66}, "sites": [["K", "4g", 0, 0.1724, 0], ["U", "4h", 0, 0.334, 0.5], ["Hf", "2c", 0, 0, 0.5], ["Se", "4i", 0.2374, 0, 0.2956], ["Se", "8j", 0.2266, 0.1549, 0.7053]], "relaxed_in": "r²SCAN+rVV10", "starting_structure": "a calculated one from the Alexandria database"}, "ground_state": {"method": "r²SCAN+rVV10", "program": "our DFT code", "energy_above_hull_meV_per_atom": 20, "magnetic_order": "ferromagnetic", "kind_of_order_is_decided_in_this_method": false}, "notes_on_the_results": {"notes": ["The basins leave out 2% of the cell, where the density is under 0.001 electrons per bohr³.", "The remaining notes are on the crystal's structure and ground state.", "The magnetic order is undecided, since an order that lay near or below parallel spins in rougher runs has no final run on this structure.", "The ground state's bands, in r²SCAN+rVV10, touch or overlap only slightly, and that functional can close a real gap.", "Spin–orbit coupling takes the ground state's density of states at the Fermi level from 0.05 to 0.07 per eV per atom."]}, "run_times": {"this_property": ["Our DFT code, r²SCAN+rVV10 single point with Bader charges, with its SCF unconverged (22 atoms, 144 k-points, spin-polarised): 12 min on 16 vCPUs (AMD EPYC).", "Our DFT code, r²SCAN+rVV10 single point with Bader charges (22 atoms, 144 k-points, spin-polarised): 42 min on 32 vCPUs (Intel Xeon).", "Together these used 26 vCPU-hours."]}}